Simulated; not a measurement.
{"formula": "Y4Ge3S12", "space_group": "R3c", "property": "band gap under pressure", "method": {"name": "r²SCAN, from cells of slightly less and more volume with the shape and atoms relaxed, at 0 K", "program": "dft", "known_error": "In our tests of r²SCAN on nine mostly stiff crystals without moments, the gap's dE/d ln V was on average 1.0 eV from the measured one and its dE/dP 7 meV per GPa, though a soft crystal's error per GPa can be many times that."}, "notes": ["The remaining notes are on the crystal's structure and ground state.", "The gap in r²SCAN is typically 20 to 30% too narrow, by our tests."], "caution": "Some of these results are doubtful; see the notes after them.", "structure": {"cell": {"a": 19.19, "c": 7.752}, "sites": [["Y", "6a", 0, 0, 0], ["Y", "18b", 0.0091, 0.2365, 0.2221], ["Ge", "18b", 0.1469, 0.4684, 0.3363], ["S", "18b", 0.0635, 0.3921, 0.5418], ["S", "18b", 0.0901, 0.204, 0.5092], ["S", "18b", 0.1221, 0.0566, 0.2493], ["S", "18b", 0.1494, 0.3791, 0.1628]], "relaxed_in": "r²SCAN", "starting_structure": "a guess, made by putting other elements into another crystal's structure, and relaxing or resizing it with learned potentials"}, "values": {"gap_slope_with_pressure_meV_per_GPa": -8.7, "gap_slope_with_log_volume_eV": 0.49, "least_direct_gap_slope_with_log_volume_eV": -0.37, "hydrostatic_bulk_modulus_GPa": 56.3}, "ground_state": {"method": "r²SCAN", "program": "dft", "energy_above_hull_meV_per_atom": 20, "band_gap_eV": 2.36, "magnetic_order": "none"}, "notes_on_the_results": {"notes": ["With 2% less and more volume (steps of 0.02 in ln V), and the shape and atoms relaxed, the pressure changes by +1.18 and −1.07 GPa, which is a bulk modulus of 56.3 GPa. Each 1% of volume changes a by 0.39% and c by 0.22%.", "The r²SCAN gap changes by −11 meV when squeezed and by +9 meV when stretched, so dE/d ln V is 0.49 eV and dE/dP is −8.7 meV per GPa.", "The least direct gap changes by +4 meV when squeezed and by −11 meV when stretched, so its dE/d ln V is −0.37 eV and its dE/dP is 6.6 meV per GPa. The two sides differ, so that slope is rough.", "A slope of under 1 eV in the volume is within the method's error, so even its sign is unsure."]}, "run_times": {"this_property": ["r²SCAN relaxation in a fixed cell, 5 runs (38 atoms, 54 k-points): from 19 s (1 step) to 2.8 min (6 steps) on 16 vCPUs, summing to 5.1 min.", "r²SCAN single point with band energies, 3 runs (38 atoms, 3×3×3 k-mesh, bands at 19 k-points): 20 to 31 s each on 16 vCPUs (Intel Xeon), summing to 72 s.", "Together these used 1.7 vCPU-hours."]}}